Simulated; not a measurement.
{"formula": "La3Ni2Zn7", "space_group": "R-3m", "property": "plasma frequency and Fermi velocity", "method": {"name": "r²SCAN", "program": "The DFT code and BoltzTraP2 26.3.1", "known_error": "In our tests on 28 metals, its plasma frequencies missed the measured ones by 13% in the median and were mostly too high, most of all in the magnets Fe and FeSn, at 1.7 and 2.6 times the measured."}, "notes": ["BoltzTraP2 interpolated the bands from 826 irreducible k-points. The sums over the Fermi surface are at 300 K, without spin–orbit coupling. The plasma frequency is Drude's, unscreened. All electrons are taken to have one mean free path λ, which isn't calculated. Correlations that make electrons heavier are left out."], "values": {"plasma_frequency_eV": 3.27, "rms_fermi_velocity_1e5_m_per_s": 4.05, "resistivity_times_mean_free_path_1e-16_ohm_m2": 19.6, "lowest_plasma_frequency_eV": 2.85, "highest_plasma_frequency_eV": 3.47, "resistivity_times_mean_free_path_along_best_axis_1e-16_ohm_m2": 17.5, "resistivity_times_mean_free_path_along_worst_axis_1e-16_ohm_m2": 25.7}, "structure": {"cell": {"a": 5.575, "c": 24.807}, "sites": [["La", "3a", 0, 0, 0], ["La", "6c", 0, 0, 0.1542], ["Ni", "6c", 0, 0, 0.3284], ["Zn", "3b", 0, 0, 0.5], ["Zn", "18h", 0.1569, 0.8431, 0.408]], "relaxed_in": "r²SCAN", "starting_structure": "a calculated one from the Alexandria database"}, "ground_state": {"method": "r²SCAN", "program": "dft", "energy_above_hull_meV_per_atom": 76, "magnetic_order": "none"}, "notes_on_the_results": {"notes": ["The plasma frequency is 3.47 eV in the ab plane and 2.85 along c, with a root mean square of 3.27. On their own k-mesh, these sums have 0.46 states per eV and atom at the Fermi level.", "The resistivity times λ is 17.5 × 10⁻¹⁶ Ω m² in the ab plane and 25.7 along c, with a harmonic mean of 19.6."]}, "run_times": {"this_property": ["r²SCAN single point with band energies (12 atoms, 196 k-points, bands at 48 k-points): 23 s on 4 vCPUs (AMD EPYC).", "r²SCAN single point with band energies, 6 runs (12 atoms, 196 k-points): from 14 s (bands at 132 k-points) to 31 s (bands at 320 k-points) on 16 vCPUs, summing to 2.2 min.", "BoltzTraP2, band interpolation and Boltzmann transport, 4 runs (12 atoms, 8 bands): from 3 s (48 irreducible k-points) to 5 s (826 irreducible k-points) on 4 vCPUs (AMD EPYC), summing to 16 s.", "Together these used 38 vCPU-minutes."]}}